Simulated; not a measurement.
{"formula": "La4Ir2Au5", "space_group": "P2/m", "property": "electric field gradients and quadrupole couplings", "method": {"name": "r²SCAN", "program": "dft", "known_error": "These runs use's own PAW data, which differ from the ground state's."}, "notes": ["The gradients are for atoms at rest. Vzz is the tensor's principal value of largest size. A coupling is the size of eQVzz/h, for the isotope's tabulated quadrupole moment Q (Stone, IAEA, INDC(NDS)-0833, 2021). A site's number counts its element's sites in the structure's order.", "Spin–orbit coupling is left out, which can move the gradients at and beside Ir and Au. In our tests it moved some heavy elements' by next to nothing, and Bi's in Bi₂Se₃ by over half."], "caution": "Some of these results are doubtful; see the notes after them.", "values": {"sites": {"La1": {"Vzz_1e21_V_per_m2": -6.63, "asymmetry": 0.9, "isotope": "139La", "quadrupole_coupling_size_MHz": 33.0, "highest_NQR_line_MHz": 6.46}, "La2": {"Vzz_1e21_V_per_m2": -8.33, "asymmetry": 0.67, "isotope": "139La", "quadrupole_coupling_size_MHz": 41.5, "highest_NQR_line_MHz": 8.47}, "Ir": {"Vzz_1e21_V_per_m2": 27.9, "asymmetry": 0.91, "isotope": "191Ir", "quadrupole_coupling_size_MHz": 551, "highest_NQR_line_MHz": 311}, "Au1": {"Vzz_1e21_V_per_m2": -38.9, "asymmetry": 0.42, "Vzz_axis": "towards a neighbouring Au", "isotope": "197Au", "quadrupole_coupling_size_MHz": 514, "highest_NQR_line_MHz": 265}, "Au2": {"Vzz_1e21_V_per_m2": 19.0, "asymmetry": 0.69, "Vzz_axis": "along b", "isotope": "197Au", "quadrupole_coupling_size_MHz": 251, "highest_NQR_line_MHz": 135}, "Au3": {"Vzz_1e21_V_per_m2": -38.3, "asymmetry": 0.76, "Vzz_axis": "at 19° to its shortest bond (to Ir)", "isotope": "197Au", "quadrupole_coupling_size_MHz": 506, "highest_NQR_line_MHz": 277}}}, "structure": {"cell": {"a": 7.397, "b": 4.008, "c": 9.101, "beta": 92.7}, "sites": [["La", "2m", 0.2596, 0, 0.6087], ["La", "2m", 0.2889, 0, 0.154], ["Ir", "2n", 0.4591, 0.5, 0.3583], ["Au", "1b", 0, 0.5, 0], ["Au", "2n", 0.0746, 0.5, 0.3553], ["Au", "2n", 0.343, 0.5, 0.8869]], "relaxed_in": "r²SCAN", "starting_structure": "a calculated one from the Alexandria database"}, "ground_state": {"method": "r²SCAN", "program": "dft", "energy_above_hull_meV_per_atom": 57, "magnetic_order": "none"}, "notes_on_the_results": {"notes": ["By Löwdin's projections in the DFT code, Au1's d orbitals hold 9.68 electrons, and dxy + dx²−y² − (dxz + dyz)/2 − dz² is +0.02, with z along the axis of Vzz; Au2's d orbitals hold 9.65 electrons, and dxy + dx²−y² − (dxz + dyz)/2 − dz² is 0.00, with z along the axis of Vzz; Au3's d orbitals hold 9.64 electrons, and dxy + dx²−y² − (dxz + dyz)/2 − dz² is +0.05, with z along the axis of Vzz. These counts move charge from anions to cations, so they compare only between sites with like neighbours, and to about 0.03 electron. A positive imbalance makes Vzz more positive, but uneven p orbitals, which aren't counted, often outweigh it.", "The gradient at Au1, Au2 and Au3 is less sure than the known error says. Those of linear gold(I) were 11 to 38% too small, and those of square-planar gold(III) up to 1.9 mm/s off, most of all where the measured one is near zero.", "The gradient at Ir is less sure than the known error says.", "At La1, La2 and Ir, a coarser mesh of k-points may change the gradient by up to a quarter, or by 0.04 × 10²¹ V/m² where it is small.", "Where the asymmetry is near 1, Vzz's sign and axis say little."]}, "run_times": {"this_property": ["r²SCAN single point with electric field gradients (11 atoms, 660 k-points): 2.0 min on 4 vCPUs (Intel Xeon).", "r²SCAN single point with electric field gradients on a coarser k-mesh as a check (11 atoms, 320 k-points): 81 s on 4 vCPUs (Intel Xeon).", "r²SCAN single point (11 atoms, 320 k-points): 17 s on 16 vCPUs (AMD EPYC).", "Together these used 18 vCPU-minutes."]}}